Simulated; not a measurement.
{"formula": "K2NiSb2", "space_group": "Cmcm", "property": "spin–orbit splittings at the band edges", "method": {"name": "r²SCAN with spin–orbit coupling", "program": "dft", "known_error": "In our tests on 11 semiconductors with no atom heavier than tellurium, r²SCAN's split-off energies were typically 5% under the measured ones (in Carrier and Wei, arXiv:cond-mat/0403409), while its gaps are usually too narrow, and its spin splittings have had only one test against measurement (Sakano et al., arXiv:1205.3005)."}, "notes": ["The bands, and so the gap, were made self-consistent with spin–orbit coupling, with no atom moved.", "The crystal has an inversion, which with time reversal keeps every level twofold, so no band's spins are split.", "Coordinates of k are in the reciprocal axes of the conventional cell.", "The remaining notes are on the crystal's structure and ground state.", "Without spin–orbit coupling, a narrow gap in r²SCAN+rVV10 of a compound of Sb, Te, Hg or Tl can be too wide as well as too narrow."], "structure": {"cell": {"a": 7.091, "b": 13.982, "c": 6.12}, "sites": [["K", "4c", 0, 0.1979, 0.25], ["K", "4c", 0, 0.6064, 0.25], ["Ni", "4a", 0, 0, 0], ["Sb", "8g", 0.1978, 0.8982, 0.25]], "relaxed_in": "r²SCAN+rVV10", "starting_structure": "a calculated one from the Alexandria database"}, "values": {"r²SCAN_gap_without_the_coupling_eV": 0.2, "r²SCAN_gap_with_the_coupling_eV": 0.22, "valence_top_at": "near k = (0.33, 1, 0)", "conduction_bottom_at": "near k = (0.49, 0.01, 0)", "valence_spin_splitting_meV": 0, "valence_spin_splitting_coefficient_α_eV_Å": 0, "conduction_spin_splitting_meV": 0, "conduction_spin_splitting_coefficient_α_eV_Å": 0}, "ground_state": {"method": "r²SCAN+rVV10", "program": "dft", "energy_above_hull_meV_per_atom": 34, "magnetic_order": "none"}, "notes_on_the_results": {"notes": ["Without the coupling, neither edge is a threefold level that lies clear of the other bands, so no split-off energy is given."]}, "run_times": {"this_property": ["r²SCAN single point, 2 runs (10 atoms): 13 s (36 k-points) and 30 s (128 k-points) on 4 vCPUs (Intel Xeon).", "r²SCAN single point with band energies (10 atoms, 96 k-points, bands at 97 k-points): 6 s on 16 vCPUs (AMD EPYC).", "r²SCAN single point with band energies, 5 runs (10 atoms, 96 k-points): from 19 s (bands at 10 k-points) to 33 s (bands at 40 k-points) on 4 vCPUs (Intel Xeon), summing to 2.2 min.", "r²SCAN+SOC single point with band energies (10 atoms, 48 k-points, with a search for the band edges over many further k-points): 95 s on 16 vCPUs (Intel Xeon).", "Together these used 38 vCPU-minutes."]}}